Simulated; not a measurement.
{"formula": "HgCdTe2", "space_group": "Pbcn", "property": "Bader charges", "method": {"name": "r²SCAN+rVV10, with Bader's analysis of the density", "program": "our DFT code", "known_error": "In our tests on over 100 crystals, our DFT code's and VASP's mean charges of an element differed by 0.01 e in the median, and by about 0.3 e at most, in perchlorates, where our DFT code's match a calculation with all the electrons."}, "notes": ["A Bader charge is not an oxidation state: in a salt it's usually smaller, and in an alloy it also counts how the atoms share the space.", "Our own script averages the atoms' charges, and gives any maximum of the density on a bond between two like atoms of a non-metal or metalloid to those atoms.", "The values leave out spin–orbit coupling.", "The remaining notes are on the crystal's structure and ground state.", "Without spin–orbit coupling, a narrow gap in r²SCAN+rVV10 of a compound of Sb, Te, Hg or Tl can be too wide as well as too narrow.", "With spin–orbit coupling a gap in r²SCAN+rVV10 is usually too narrow, so it needn't be nearer the real one than the gap without."], "caution": "The crystal's structure or ground state is in some doubt; see the notes after the results.", "structure": {"cell": {"a": 6.35, "b": 12.985, "c": 6.426}, "sites": [["Hg", "4c", 0, 0.0954, 0.25], ["Cd", "4c", 0, 0.7462, 0.25], ["Te", "8d", 0.2117, 0.3828, 0.0476]], "relaxed_in": "r²SCAN+rVV10", "starting_structure": "a calculated one from the Alexandria database"}, "values": {"mean_charges_e": {"Hg": 0.15, "Cd": 0.57, "Te": -0.36}, "mean_basin_volumes_Å3": {"Hg": 29.6, "Cd": 23.2, "Te": 39.8}}, "ground_state": {"method": "r²SCAN+rVV10", "program": "our DFT code", "energy_above_hull_meV_per_atom": 29, "magnetic_order": "none"}, "notes_on_the_results": {"notes": ["The remaining notes are on the crystal's structure and ground state.", "The crystal's relaxation began in space group P2_1/c with 16 atoms in the primitive cell, and ended within 0.03 Å of the higher symmetry of space group Pbcn.", "Another structure of this formula, one from the Materials Project in space group R3m, lies 25 meV per atom below the crystal.", "The ground state's band edges weren't searched for again with spin–orbit coupling, so its gap with that may be too wide."]}, "run_times": {"this_property": ["Our DFT code, r²SCAN+rVV10 single point with Bader charges (16 atoms, 64 k-points): 20 s on 16 vCPUs (AMD EPYC)."]}}